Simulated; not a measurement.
{"formula": "KBC4N4", "space_group": "I4_1/a", "property": "refractive index and optical absorption", "method": {"name": "r²SCAN by independent particles, moved to HSE06's gap, without excitons, local fields, phonons or spin–orbit coupling", "program": "dft", "known_error": "In our tests on 54 crystals with direct gaps over 1.2 eV, it missed the refractive index measured below the gap by 3% on average, while Abbe numbers were about a quarter too high, and absorption near the edge was often only half the measured."}, "notes": ["The onsets share the error of HSE06's gap. In our tests on 19 crystals other than halides to which it gave over 6 eV, HSE06 missed the measured gap, mostly an edge of absorption, by 0.65 eV on average, and was usually too narrow.", "Coordinates of k are in the reciprocal axes of the conventional cell.", "The remaining notes are on the crystal's structure and ground state.", "The gap in r²SCAN is typically 20 to 30% too narrow, by our tests."], "values": {"refractive_index_at_long_wavelengths": 1.56, "electronic_permittivity": 2.43, "refractive_index_at_589_nm": 1.57, "refractive_index_at_589_nm_by_polarisation": {"across c": 1.58, "along c": 1.56}, "birefringence_at_long_wavelengths": 0.016, "birefringence_at_589_nm": 0.017, "abbe_number": 49, "onset_of_direct_absorption_at_1_per_μm_eV": 7.9, "onset_above_band_gap_eV": 0.05, "onset_of_direct_absorption_at_10_per_μm_eV": 8.01, "direct_absorption_at_589_nm_per_μm": 0, "efficiency_of_an_ideal_solar_cell_0.5_μm_thick_by_direct_absorption_percent": 0.0}, "structure": {"origin_choice": 2, "cell": {"a": 6.992, "c": 14.18}, "sites": [["K", "4a", 0, 0.25, 0.125], ["B", "4b", 0, 0.25, 0.625], ["C", "16f", 0.1075, 0.0974, 0.6883], ["N", "16f", 0.1872, 0.4845, 0.2672]], "relaxed_in": "r²SCAN", "starting_structure": "a calculated one from the Materials Project"}, "ground_state": {"method": "r²SCAN", "program": "dft", "energy_above_hull_meV_per_atom": 403, "magnetic_order": "none"}, "notes_on_the_results": {"notes": ["Every transition is moved up by 1.17 eV, which makes the least direct gap 7.89 eV, as in HSE06. The band gap in HSE06 is 7.85 eV, and without phonons nothing is absorbed between the two.", "The transition across r²SCAN's least direct gap, at a point near k = (0.5, 0, 0), is weak: its Kane energy 2|p|²/m is 0.04 eV, as a mean over polarisations (0.06 across c and 0.00 along c). The first transition at that point whose mean Kane energy is 1 eV or more lies 0.45 eV higher.", "The polarisations' onsets lie close together: their spread, from where one reaches 1 per μm to where all do, is 0.01 eV.", "Up to 15 eV, the mean ε₂, smoothed by 0.1 eV, has peaks of 7.5 at 8.9 eV, 2.1 at 10.7 eV and 3.4 at 13.5 eV."]}, "run_times": {"this_property": ["HSE06 single point with band energies (20 atoms, 16 k-points, bands at 3 k-points): 13 s on 16 vCPUs (AMD EPYC).", "r²SCAN single point with independent-particle optics (20 atoms, 4×4×4 k-mesh, 128 bands, k·p interpolation between the k-points): 47 s on 4 vCPUs (AMD EPYC).", "r²SCAN single point with independent-particle optics (20 atoms, 4×4×4 k-mesh, 1 k-point for the optics, 51 empty bands): 19 s on 4 vCPUs (AMD EPYC).", "Together these used 7.9 vCPU-minutes."]}}